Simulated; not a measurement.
{"title": "On α-AlF₃(01-12) at its sixfold site, Al(CH₃)₃ hands one CH₃ to one Al atom that has 2 already, and leaves with one of the surface's halogen atoms", "sort": "barrier of a ligand exchange", "process": "A model of a step in thermal atomic layer etching. Materials and reagents are varied systematically, so this pair needn't be a known or workable etch.", "equation": "F* + Al(CH₃)₃ → CH₃* + AlF(CH₃)₂", "notation": "A star marks what is bound to the surface. Each gas is the one written molecule, though some would condense or form dimers, as those of Al and Ga do strongly.", "surface": "α-AlF₃(01-12) at its sixfold site. The reacting atom is one of the top Al atoms, chosen for its bonds to F. Before any exchange it has 6 F as neighbours, of which 1 F is terminal. Only paths that hand the ligand to that atom were searched. It already carries 2 CH₃ in place of as many of the surface's F, in the lowest form that a search with the potential and DFT's relaxations found.", "series": [{"series": "On fluorides and fluorinated surfaces, Al(CH₃)₃ hands one CH₃ to a metal atom that has 2 already, and leaves with one of the surface's halogen atoms", "what_changes": "the surface", "here": "α-AlF₃(01-12) at its sixfold site"}, {"series": "On surfaces of AlF₃, Al(CH₃)₃ hands one CH₃ to a metal atom that has 2 already, and leaves with one of the surface's halogen atoms", "what_changes": "the face or the site", "here": "α-AlF₃(01-12) at its sixfold site"}, {"series": "On α-AlF₃(01-12) at its sixfold site, Al(CH₃)₃ hands one CH₃ after another to one Al atom", "what_changes": "the number that the atom has already", "here": 2}], "method": {"slab": "The slab was cut from the crystal, at r²SCAN+rVV10's lattice, as a stoichiometric and nonpolar one whose ending the learned potential PET-MAD chose. Both its sides were relaxed in r²SCAN+rVV10 before its lowest atoms were held. For this record DFT relaxed all but the 56 held atoms of the slab's 198 (Al₄₈C₂H₆F₁₄₂), in a periodic cell of 13.87 by 13.87 Å at 88° (1.92 nm²) that is 27.5 Å high.", "dft": "Plane-wave PAW DFT, with a cutoff of 570 eV (around which the plane waves fade out), the Γ point alone, Gaussian smearing of 0.02 eV and a dipole correction. Each gas is one molecule in a box, at the same cutoff. Structures were converged on r²SCAN+rVV10's own forces, to 0.03 eV/Å unless a doubt says otherwise, by our optimiser, in which a learned potential only chooses the next point. Each energy is then a single point with a search for lower electronic states, magnetic ones included. The values in HSE06-D3(BJ), rev-vdW-DF2, RPBE and ωB97M-V are such single points on r²SCAN+rVV10's structures, and not those methods' own minima or saddles. RPBE has no dispersion term, so can put a state that dispersion binds, as it does a large adsorbed molecule, far too high.", "search": "Paths were searched with the potential PET-MAD (PET-MAD-S 1.6, learned from r²SCAN without spin), with D3(BJ) added. From 48 choices of reacting atoms it relaxed 224 poses with the bonds half made, tried to climb from 39 of them to saddles, and drove the bonds from 20 other starts, and found 8 paths, repeats included. The choices were of these sorts: Al goes to a terminal F that isn't bonded to that Al atom; Al goes to a bridging F that isn't bonded to that Al atom; Al goes to a bridging F of the same Al atom. 4 of the lowest paths were then tried in DFT. The record gives one that runs downhill from the gas if there is one, and otherwise the lowest, preferring those without side reactions. Each saddle has a negative curvature in DFT, and was followed down on both sides. A lower path, or another reaction altogether, may exist. Any barrier between the gas and the path's start wasn't searched for in DFT. Where a path's products lie above its saddle, it was ranked mostly by their energy in the potential.", "zero_point_terms": "They are harmonic, from the vibrations of 15 atoms at and around the reacting bonds, with all the others held. None is given for a value whose free molecule isn't wholly among those atoms.", "warnings": "The optimiser's points go through the program's interface for dynamics, which can warn of a trajectory's energy whenever the search jumps to an unrelated structure. A real change of electronic state at a given structure shows against its single point, and is then listed as a doubt."}, "known_errors": ["This sort missed our check against the temperatures at which chlorosilanes begin to exchange Cl for F on fluoride powders, which tests only an order. Over 14 cases, the path's highest point over the free reagent in r²SCAN+rVV10 put 16 of 22 like pairs (73%) in the measured order, where the mark was 75% and chance gives 50%. No other reagent or sort of surface was tested. Si(CH₃)₄, which doesn't react, lay above SiCl₄ on 5 of the 5 fluorides that have both values, where the mark was 5 of 6. No single step's measured barrier was found.", "A search with twice the effort and another seed led DFT to a highest saddle or a product over 0.1 eV lower in 8 of 28 repeated cases (by up to 1.19 eV), and to another sort of outcome in 3. On bare oxides alone, it found a lower one in 4 of 7. A finer k-mesh changed 14 cases' energies by 0.003 eV on average (0.4% of their mean size), and by at most 0.01.", "Molecules and crystals passed our check of the changes between like cases, against measured or tabulated enthalpies, which include the vibrations that these energies lack. r²SCAN+rVV10's mean errors, with their shares of the enthalpies' mean size, were 0.17 eV (5%) for 19 sublimations of halides, 0.10 eV (9%) for 13 gaseous dimers and adducts, 0.31 eV (33%) for 9 gas reactions that each exchange two to four F for Cl (half of it from InF₃ alone) and 0.33 eV (35%) for 4 reactions that form gaseous acetylacetonates. In the first two groups its values mostly lie above the enthalpies. On r²SCAN+rVV10's structures the four shares were 4, 8, 50 and 52% in HSE06-D3(BJ); 11, 10, 39 and 46% in rev-vdW-DF2; 43, 42, 41 and 53% in RPBE; 4, 5, 35 and 24% in ωB97M-V.", "Energies are electronic ones, extrapolated to no smearing, with no zero-point, thermal or entropy terms and no spin–orbit coupling. They hold for this slab and coverage, and the slab's size wasn't varied for this case.", "No deeper bound state was searched for in this case."], "doubts": ["Some of these results are doubtful; see the notes after them."], "reacting_bonds": {"site_and_mechanism": "Al goes to a terminal F that isn't bonded to that Al atom", "bonds_to_form": ["C200–Al18", "Al199–F181"], "bonds_to_break": ["Al199–C200"]}, "outcome": "Two saddles were found on the path. The step's largest rise is from the path's end to the products apart.", "values": [{"quantity": "barrier", "definition": "The energy of saddle 1 less that of the adsorbed complex. It's the path's largest rise from a minimum to a later saddle. The path itself starts 0.09 eV above the latter, and no barrier between those two was calculated.", "eV": {"r²SCAN+rVV10": 1.2, "HSE06-D3(BJ)": 1.15, "rev-vdW-DF2": 1.0, "RPBE": 0.61, "ωB97M-V": 1.19}, "agreement": "The slab's 4 methods with dispersion span 0.20 eV, or 17% of r²SCAN+rVV10's value.", "zero_point_term_to_add_eV": {"r²SCAN+rVV10": -0.01}}, {"quantity": "saddle's energy from the gas", "definition": "The energy of saddle 1 less that of the reactants apart. It's negative where the saddle lies below the gas's level.", "eV": {"r²SCAN+rVV10": -0.63, "HSE06-D3(BJ)": -0.57, "rev-vdW-DF2": -0.5, "RPBE": 0.14, "ωB97M-V": -0.56}, "agreement": "The slab's 4 methods with dispersion agree on the sign, and span 0.13 eV, or 21% of r²SCAN+rVV10's value. RPBE, without dispersion, has the opposite sign to r²SCAN+rVV10."}, {"quantity": "reverse barrier, with further reactions", "definition": "The energy of saddle 1 less that of the path's end. It's the largest such rise on the way back from the path's end. It isn't that of the equation as written, since other bonds have changed too (in the path's end, Al18–C195 parted).", "eV": {"r²SCAN+rVV10": 1.52, "HSE06-D3(BJ)": 1.58, "rev-vdW-DF2": 1.56, "RPBE": 1.75, "ωB97M-V": 1.6}, "agreement": "The slab's 4 methods with dispersion span 0.08 eV, or 5% of r²SCAN+rVV10's value.", "zero_point_term_to_add_eV": {"r²SCAN+rVV10": -0.04}}, {"quantity": "largest rise, with further reactions", "definition": "Each method's own largest rise from one state to a later one, between the reactants and the products, among the states that it calculated. In r²SCAN+rVV10 it's from the path's end to the products apart. It isn't that of the equation as written, since other bonds have changed too (in the surface after the step, Al18–C195 parted; in the path's end, Al18–C195 parted).", "eV": {"r²SCAN+rVV10": 2.96, "HSE06-D3(BJ)": 2.8, "rev-vdW-DF2": 2.56, "RPBE": 1.65, "ωB97M-V": 2.86}, "agreement": "The slab's 4 methods with dispersion span 0.40 eV, or 14% of r²SCAN+rVV10's value."}, {"quantity": "adsorption energy", "definition": "The energy of the adsorbed complex less that of the reactants apart. It's negative where the gas binds. That state is a chemically bound adduct, with Al199–F181 formed. Only places near the reacting sites were searched.", "eV": {"r²SCAN+rVV10": -1.83, "HSE06-D3(BJ)": -1.72, "rev-vdW-DF2": -1.5, "RPBE": -0.47, "ωB97M-V": -1.75}, "agreement": "The slab's 4 methods with dispersion agree on the sign, and span 0.33 eV, or 18% of r²SCAN+rVV10's value. RPBE, without dispersion, has the same sign as r²SCAN+rVV10."}, {"quantity": "reaction energy, with further reactions", "definition": "The energy of the products apart less that of the reactants apart. It's negative where the step releases energy. The surface after was relaxed from this path's end, and may not be in its lowest form. It isn't that of the equation as written, since other bonds have changed too (in the surface after the step, Al18–C195 parted).", "eV": {"r²SCAN+rVV10": 0.8, "HSE06-D3(BJ)": 0.65, "rev-vdW-DF2": 0.5, "RPBE": 0.04, "ωB97M-V": 0.7}, "agreement": "The slab's 4 methods with dispersion agree on the sign, and span 0.30 eV, or 38% of r²SCAN+rVV10's value. RPBE, without dispersion, has the same sign as r²SCAN+rVV10."}, {"quantity": "reaction energy before anything leaves, with further reactions", "definition": "The energy of the path's end less that of the reactants apart. It isn't that of the equation as written, since other bonds have changed too (in the path's end, Al18–C195 parted).", "eV": {"r²SCAN+rVV10": -2.15, "HSE06-D3(BJ)": -2.15, "rev-vdW-DF2": -2.06, "RPBE": -1.6, "ωB97M-V": -2.17}, "agreement": "The slab's 4 methods with dispersion agree on the sign, and span 0.11 eV, or 5% of r²SCAN+rVV10's value. RPBE, without dispersion, has the same sign as r²SCAN+rVV10."}, {"quantity": "desorption energy of what leaves, with further reactions", "definition": "The energy of the products apart less that of the path's end. It includes the surface's relaxation afterwards, and no barrier to it was searched for. It isn't that of the equation as written, since other bonds have changed too (in the surface after the step, Al18–C195 parted; in the path's end, Al18–C195 parted).", "eV": {"r²SCAN+rVV10": 2.96, "HSE06-D3(BJ)": 2.8, "rev-vdW-DF2": 2.56, "RPBE": 1.65, "ωB97M-V": 2.86}, "agreement": "The slab's 4 methods with dispersion agree on the sign, and span 0.40 eV, or 14% of r²SCAN+rVV10's value. RPBE, without dispersion, has the same sign as r²SCAN+rVV10."}, {"quantity": "reaction energy once the surface has settled", "definition": "The same equation's energy, with the surface after in the lowest form that a separate search found for the ligand on that atom. It was relaxed by DFT, at a cutoff of 570 eV throughout, and no path to it was calculated. This record's doubts don't cover that form.", "eV": {"r²SCAN+rVV10": 0.62, "rev-vdW-DF2": 0.52, "RPBE": 0.61, "HSE06-D3(BJ)": 0.55, "ωB97M-V": 0.65}, "agreement": "The slab's 4 methods with dispersion agree on the sign, and span 0.13 eV, or 21% of r²SCAN+rVV10's value. RPBE, without dispersion, has the same sign as r²SCAN+rVV10."}], "rate_constants": {"about": "log₁₀ of rates in s⁻¹ over one saddle at one site, by harmonic transition-state theory. Each takes its method's energies, and r²SCAN+rVV10's quantum vibrations of the atoms that the zero-point terms cover, with those under 50 cm⁻¹ raised to that. The spread is that of the methods with dispersion. It isn't the whole error, since tunnelling, other paths, anharmonic motion and the other atoms' entropy are left out. None is given where a barrier is too low for the theory, or from a molecule that the method binds by under 3kT. They haven't been checked against measurements, and aren't rates of growth or etching.", "tables": [{"of": "From the adsorbed complex over saddle 1. The molecule can desorb instead, so this doesn't rank gases by how readily they react. The products lie above this saddle, so the whole step can be far slower.", "rates": [{"celsius": 150, "log10_per_second": {"r²SCAN+rVV10": -2.1, "HSE06-D3(BJ)": -1.5, "rev-vdW-DF2": 0.3, "RPBE": 4.9, "ωB97M-V": -2.0}, "spread_in_decades": 2.4}, {"celsius": 250, "log10_per_second": {"r²SCAN+rVV10": 0.7, "HSE06-D3(BJ)": 1.1, "rev-vdW-DF2": 2.6, "RPBE": 6.3, "ωB97M-V": 0.7}, "spread_in_decades": 1.9}, {"celsius": 350, "log10_per_second": {"r²SCAN+rVV10": 2.5, "HSE06-D3(BJ)": 2.9, "rev-vdW-DF2": 4.1, "RPBE": 7.2, "ωB97M-V": 2.6}, "spread_in_decades": 1.6}]}]}, "notes": ["The bond Al199–F181 is already made at the path's start, so the reagent is chemically bound there, and any barrier to that bond's forming is unknown."], "states": {"about": "All of these are r²SCAN+rVV10's, unless a key names another method. An atom's number is its place in the cell, and a bonded neighbour is any atom within about 1.3 times the sum of the covalent radii, which at a saddle can be a mere contact. Energies count from the surface before the step, with any arriving gas far away. An imaginary wavenumber is from DFT's curvature along a direction that the optimiser's model gave, so its size is a lower limit. Stiff vibrations are the harmonic ones above 1300 cm⁻¹, of the atoms around the reacting bonds alone. A slab's gap and edges are those of the whole thin slab at its k-points, surface states and underside included, so they aren't the material's own. Where a molecule has no bound empty level, its LUMO is a state of its box. The dipole is the whole cell's, and is positive where its positive end is on top. A bond is called parted once it's over a fifth longer than at first, so its atoms can still be bonded neighbours.", "in_order": [{"state": "the surface before the step", "is": "a minimum", "bonded_neighbours_Å": {"Al18": "F65 1.79, F116 1.91, F104 1.97, C191 1.92, C195 2.15", "F181": "Al45 1.67"}, "bader_charges_e": {"Al18": 2.53, "F181": -0.87}, "gap_eV": {"r²SCAN+rVV10": 5.44, "HSE06-D3(BJ)": 6.37}, "band_edges_from_the_vacuum_eV": {"r²SCAN+rVV10": {"highest_filled": -8.31, "lowest_empty": -2.87}, "HSE06-D3(BJ)": {"highest_filled": -8.98, "lowest_empty": -2.61}}, "dipole_e_Å": 0.65}, {"state": "the arriving gas", "is": "a molecule of AlC₃H₉", "lengths_Å": {"Al199–C200": 1.95}, "stiff_vibrations_per_cm": [1443, 1446, 3009, 3071, 3098], "bonded_neighbours_Å": {"Al199": "C200 1.95, C204 1.95, C208 1.95", "C200": "H201 1.09, H202 1.09, H203 1.10, Al199 1.95"}, "bader_charges_e": {"Al199": 2.35, "C200": -0.75}, "homo_lumo_gap_eV": {"r²SCAN+rVV10": 5.76, "HSE06-D3(BJ)": 6.42}}, {"state": "the adsorbed complex", "is": "a minimum off the path, the lowest that was found with the gas whole, which may lie at another site", "energy_eV": -1.83, "lengths_Å": {"Al199–C200": 1.94, "Al199–F181": 1.84, "C208–Al44": 2.03}, "stiff_vibrations_per_cm": [1444, 1447, 3012, 3083, 3090], "bonded_neighbours_Å": {"Al44": "F171 1.80, F97 1.82, F170 1.82, F172 1.87, F174 1.88, C208 2.03", "F181": "Al45 1.79, Al199 1.84", "Al199": "F181 1.84, C200 1.94, C204 1.95, C208 2.27, H210 2.01", "C200": "H202 1.09, H201 1.09, H203 1.09, Al199 1.94", "C208": "H209 1.09, H211 1.09, H210 1.10, Al44 2.03, Al199 2.27"}, "bader_charges_e": {"Al44": 2.62, "F181": -0.91, "Al199": 2.42, "C200": -0.76, "C208": -0.77, "sum over the atoms from the gas": 0.14}, "gap_eV": {"r²SCAN+rVV10": 4.83, "HSE06-D3(BJ)": 5.73}, "dipole_e_Å": 1.27, "other_bonds_since_the_reactants": "Al44–C208 and Al199–H210 formed"}, {"state": "the path's start", "is": "a minimum", "energy_eV": -1.74, "lengths_Å": {"C200–Al18": 3.76, "Al199–F181": 1.83, "Al199–C200": 2.31}, "other_bonds_since_the_reactants": "Al16–C200 and Al199–H201 formed"}, {"state": "saddle 1", "is": "a saddle", "energy_eV": -0.63, "lengths_Å": {"C200–Al18": 2.73, "Al199–F181": 1.9, "Al199–C200": 2.04}, "angles_deg": {"Al199–C200–Al18": 159, "C200–Al199–F181": 102}, "imaginary_wavenumber_per_cm": 94, "stiff_vibrations_per_cm": [1418, 1446, 3033, 3136, 3155], "bonded_neighbours_Å": {"Al18": "F65 1.83, F116 1.85, C191 1.93, C195 2.20", "F181": "Al45 1.74, Al199 1.90", "Al199": "F181 1.90, C208 1.95, C204 1.95, C200 2.04", "C200": "H201 1.09, H203 1.09, H202 1.09, Al199 2.04"}, "bader_charges_e": {"Al18": 2.45, "F181": -0.91, "Al199": 2.42, "C200": -0.7}, "gap_eV": {"r²SCAN+rVV10": 3.74, "HSE06-D3(BJ)": 4.62}, "dipole_e_Å": 0.8, "other_bonds_since_the_reactants": "Al18–F104 parted"}, {"state": "intermediate 1", "is": "a minimum", "energy_eV": -1.21, "lengths_Å": {"C200–Al18": 2.08, "Al199–F181": 1.85, "Al199–C200": 2.35}, "other_bonds_since_the_reactants": "Al18–F182 formed, and Al18–F104 and Al18–C195 parted"}, {"state": "saddle 2", "is": "a saddle", "energy_eV": -1.16, "lengths_Å": {"C200–Al18": 2.0, "Al199–F181": 1.84, "Al199–C200": 2.68}, "angles_deg": {"Al199–C200–Al18": 163, "C200–Al199–F181": 125}, "imaginary_wavenumber_per_cm": 53, "stiff_vibrations_per_cm": [1443, 1460, 2977, 3083, 3118], "bonded_neighbours_Å": {"Al18": "F116 1.86, F182 1.86, F65 2.38, C191 1.94, C200 2.00", "F181": "Al45 1.79, Al199 1.84", "Al199": "F181 1.84, C208 1.93, C204 1.93", "C200": "H203 1.09, H201 1.10, H202 1.10, Al18 2.00"}, "bader_charges_e": {"Al18": 2.48, "F181": -0.91, "Al199": 2.39, "C200": -0.78}, "gap_eV": {"r²SCAN+rVV10": 4.7, "HSE06-D3(BJ)": 5.54}, "dipole_e_Å": 1.36, "other_bonds_since_the_reactants": "Al18–F182 formed, and Al18–F65, Al18–F104 and Al18–C195 parted"}, {"state": "the path's end", "is": "a minimum", "energy_eV": -2.15, "lengths_Å": {"C200–Al18": 1.92, "Al199–F181": 1.83, "Al199–C200": 5.1}, "stiff_vibrations_per_cm": [1443, 1448, 3018, 3092, 3108], "bonded_neighbours_Å": {"Al18": "F182 1.83, F116 1.84, C200 1.92, C191 1.94", "F181": "Al45 1.78, Al199 1.83", "Al199": "F181 1.83, F104 1.87, C204 1.93, C208 1.93", "C200": "H201 1.09, H202 1.09, H203 1.09, Al18 1.92"}, "bader_charges_e": {"Al18": 2.46, "F181": -0.91, "Al199": 2.46, "C200": -0.77}, "gap_eV": {"r²SCAN+rVV10": 4.45, "HSE06-D3(BJ)": 5.35}, "dipole_e_Å": 1.13, "other_bonds_since_the_reactants": "Al18–F182 and F104–Al199 formed, and Al18–F65, Al18–F104 and Al18–C195 parted"}, {"state": "the surface after the step", "is": "a minimum", "lengths_Å": {"C200–Al18": 1.93}, "stiff_vibrations_per_cm": [1445, 1450, 3019, 3086, 3111], "bonded_neighbours_Å": {"Al18": "F182 1.84, F116 1.85, C200 1.93, C191 1.94", "C200": "H201 1.09, H203 1.09, H202 1.09, Al18 1.93"}, "bader_charges_e": {"Al18": 2.46, "C200": -0.78}, "gap_eV": {"r²SCAN+rVV10": 4.11, "HSE06-D3(BJ)": 4.95}, "band_edges_from_the_vacuum_eV": {"r²SCAN+rVV10": {"highest_filled": -7.06, "lowest_empty": -2.95}, "HSE06-D3(BJ)": {"highest_filled": -7.7, "lowest_empty": -2.74}}, "dipole_e_Å": 0.86, "other_bonds_since_the_reactants": "Al18–F182 formed, and Al18–F65, Al18–F104 and Al18–C195 parted"}, {"state": "the leaving gas", "is": "a molecule of AlC₂H₆F", "lengths_Å": {"Al199–F181": 1.66}, "bonded_neighbours_Å": {"F181": "Al199 1.66", "Al199": "F181 1.66, C204 1.94, C208 1.94"}, "bader_charges_e": {"F181": -0.89, "Al199": 2.41}, "homo_lumo_gap_eV": {"r²SCAN+rVV10": 6.15, "HSE06-D3(BJ)": 6.68}}]}, "structures": {"about": "Positions in Å of the reacting groups and the atoms that hold them, with the vacuum along +z. The minima and saddles are r²SCAN+rVV10's. The slab is periodic in its plane, so two bonded atoms may be printed a cell apart.", "the path's start": "Al16 10.93 3.80 14.92; Al18 11.09 0.35 15.75; Al45 14.45 3.83 14.81; F65 12.79 0.02 15.24; F104 11.21 1.95 14.86; F116 10.82 -1.50 15.44; F181 14.26 4.20 16.54; F182 13.75 -2.58 16.39; C191 11.29 0.53 17.66; C195 8.93 0.44 15.48; Al199 13.34 4.42 18.10; C200 11.44 3.92 16.89; H201 11.83 4.94 16.87; H202 12.15 3.09 17.02; H203 10.64 3.85 17.63; C204 13.79 2.94 19.27; H205 14.19 2.08 18.73; H206 14.56 3.25 19.99; H207 12.94 2.59 19.85; C208 13.43 6.31 18.52; H209 13.09 6.51 19.54; H210 14.47 6.66 18.47; H211 12.83 6.95 17.86", "saddle 1": "Al16 10.91 3.87 14.51; Al18 11.17 -0.17 16.45; Al45 14.39 3.85 14.83; F65 12.69 0.03 15.46; F104 11.24 2.23 14.57; F116 10.82 -1.73 15.51; F181 14.06 4.16 16.51; F182 13.72 -2.60 16.39; C191 11.30 -0.91 18.22; C195 9.17 0.41 15.74; Al199 13.19 3.71 18.14; C200 11.96 2.20 17.55; H201 11.26 2.42 16.74; H202 12.68 1.43 17.27; H203 11.41 1.89 18.44; C204 14.68 2.99 19.17; H205 15.26 2.25 18.61; H206 15.38 3.77 19.49; H207 14.34 2.49 20.09; C208 12.29 5.39 18.58; H209 11.76 5.31 19.54; H210 13.01 6.21 18.70; H211 11.55 5.74 17.86", "saddle 2": "Al16 10.91 3.94 14.73; Al18 12.35 -1.52 17.19; Al45 14.34 3.83 14.78; F65 12.91 -0.19 15.31; F104 11.44 2.75 15.78; F116 11.06 -1.99 15.94; F181 13.89 3.96 16.51; F182 13.73 -2.40 16.32; C191 11.92 -2.81 18.57; C195 8.94 0.36 15.80; Al199 13.42 2.93 17.96; C200 12.65 0.36 17.82; H201 12.02 1.00 17.19; H202 13.72 0.52 17.64; H203 12.43 0.49 18.88; C204 15.17 2.47 18.65; H205 15.81 1.95 17.94; H206 15.69 3.39 18.94; H207 15.10 1.85 19.55; C208 11.82 3.67 18.74; H209 11.82 3.52 19.83; H210 11.76 4.74 18.56; H211 10.91 3.22 18.34", "the path's end": "Al16 10.92 4.03 14.73; Al18 12.37 -2.87 17.60; Al45 14.40 3.88 14.74; F65 13.06 -0.02 15.67; F104 11.50 3.26 16.20; F116 11.10 -2.85 16.25; F181 13.96 4.24 16.43; F182 13.74 -2.65 16.40; C191 12.58 -4.68 18.24; C195 9.01 0.25 15.72; Al199 12.66 3.69 17.60; C200 12.05 -1.27 18.62; H201 11.71 -0.45 17.99; H202 12.93 -0.92 19.16; H203 11.27 -1.45 19.37; C204 13.35 2.08 18.41; H205 13.52 1.28 17.69; H206 14.31 2.29 18.90; H207 12.68 1.68 19.18; C208 11.93 5.27 18.43; H209 12.61 5.65 19.20; H210 11.72 6.10 17.75; H211 10.99 5.04 18.94"}, "notes_on_the_results": {"doubts": ["By intermediate 1, Al18–C195 parted too. The equation doesn't show that, and the energies include it.", "By the surface after the step, Al18 has lost 2 further bonds and risen 1.7 Å. So this path also pulls that atom from its site, and says little about the step at a more open one.", "The barrier counts from a state in which one of the gas's ligands is also bonded to another metal atom than the reacting one, and so includes its release from there.", "DFT also converged a saddle 0.84 eV lower, on a proposed path that it didn't follow. That may belong to only a part of the step or lead to a poorer product, or the barrier may be that much lower."]}, "run_times": ["search for low forms with the learned potential PET-MAD and D3(BJ), 3 runs (195 to 201 atoms): 3,559 to 6,032 s each on 16 vCPUs (AMD EPYC).", "r²SCAN+rVV10 relaxation, with the learned potential PET-MAD choosing the steps, 12 runs (192 to 211 atoms): 77 to 570 s each on 16 vCPUs (AMD EPYC, Intel Xeon).", "r²SCAN+rVV10 single point, with a search for lower electronic states, 17 runs (192 to 211 atoms): 87 to 354 s each on 16 vCPUs (AMD EPYC, AMD EPYC 9755, Intel Xeon, Intel Xeon 6975P-C).", "search for a molecule's low forms with the learned potential OrbMol-v2, 2 runs (10 to 13 atoms): 18 s each on 8 vCPUs (AMD EPYC).", "search for the step's paths with the learned potential PET-MAD and D3(BJ) (211 atoms): 15,494 s on 16 vCPUs (AMD EPYC).", "r²SCAN+rVV10 relaxation of a molecule in the DFT code, with the learned potential PET-MAD choosing the steps, 3 runs (10 to 13 atoms): 21 to 46 s each on 8 vCPUs (AMD EPYC, Intel Xeon).", "r²SCAN+rVV10 single point of a molecule in the DFT code, with a search for lower electronic states, 5 runs (10 to 13 atoms): 26 to 50 s each on 8 vCPUs (AMD EPYC, AMD EPYC 9755).", "r²SCAN+rVV10 search for saddles and their ends in the DFT code, with the learned potential PET-MAD choosing the steps (211 atoms): 9,931 s on 16 vCPUs (AMD EPYC).", "rev-vdW-DF2 single point of a molecule in the DFT code, with a search for lower electronic states, 4 runs (10 to 13 atoms): 19 to 33 s each on 8 vCPUs (AMD EPYC).", "RPBE single point of a molecule in the DFT code, with a search for lower electronic states, 4 runs (10 to 13 atoms): 11 to 19 s each on 8 vCPUs (AMD EPYC).", "HSE06-D3(BJ) single point of a molecule in the DFT code, with a search for lower electronic states, 4 runs (10 to 13 atoms): 29 to 46 s each on 8 vCPUs (AMD EPYC).", "ωB97M-V single point of a molecule in the DFT code, with a search for lower electronic states, 2 runs (10 to 13 atoms): 77 to 118 s each on 8 vCPUs (AMD EPYC).", "rev-vdW-DF2 single point, with a search for lower electronic states, 4 runs (192 to 201 atoms): 57 to 193 s each on 16 vCPUs (AMD EPYC, AMD EPYC 9755).", "RPBE single point, with a search for lower electronic states, 4 runs (192 to 201 atoms): 40 to 96 s each on 16 vCPUs (AMD EPYC, AMD EPYC 9755).", "HSE06-D3(BJ) single point, with a search for lower electronic states (198 atoms): 19 s on one H100.", "ωB97M-V single point, with a search for lower electronic states (198 atoms): 49 s on one H100.", "rev-vdW-DF2 single points on 5 structures in the DFT code, with a search for lower electronic states (211 atoms): 1,036 s on 16 vCPUs (AMD EPYC 9755).", "RPBE single points on 5 structures in the DFT code, with a search for lower electronic states (211 atoms): 425 s on 16 vCPUs (Intel Xeon 6975P-C).", "HSE06-D3(BJ) single points on 5 structures in the DFT code, with a search for lower electronic states (211 atoms): 102 s on one H100.", "ωB97M-V single points on 5 structures in the DFT code, with a search for lower electronic states (211 atoms): 228 s on one H100.", "r²SCAN+rVV10 force constants by finite differences in the DFT code, 6 runs (198 to 211 atoms): 885 to 2,587 s each on 16 vCPUs (AMD EPYC, Intel Xeon, Intel Xeon 6975P-C).", "r²SCAN+rVV10 force constants by finite differences in the DFT code, 2 runs (10 to 13 atoms): 113 to 324 s each on 8 vCPUs (AMD EPYC).", "HSE06-D3(BJ) single point, with a search for lower electronic states, 3 runs (192 to 201 atoms): 16 to 21 s each on one H200.", "ωB97M-V single point, with a search for lower electronic states, 3 runs (192 to 201 atoms): 45 to 48 s each on one H200.", "r²SCAN+rVV10 relaxation of a molecule in the DFT code, with the learned potential OrbMol-v2 choosing the steps, 2 runs (10 to 13 atoms): 20 to 28 s each on 16 vCPUs (AMD EPYC).", "a run of the DFT code that needed more memory, 2 runs (10 to 13 atoms): 31 to 49 s each on 8 vCPUs (AMD EPYC).", "ωB97M-V single point of a molecule in the DFT code, with a search for lower electronic states, 2 runs (10 to 13 atoms): 19 s each on one H200."]}